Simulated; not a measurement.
{"formula": "V4Mn2Fe3", "space_group": "P-3m1", "property": "magnetic ground state among collinear orders", "method": {"name": "r²SCAN", "program": "dft", "known_error": "On metals of V to Ni other than oxides and halides in our tests, it told rightly whether a magnet has a net moment or is an antiferromagnet in 82 of 96, made strong magnets' net moments 14% too large on average, and gave moments to 13 of 22 that have no magnetic order. Its competing phases and elements may have used any of our builds. Put on one zero, their energies agreed within 0.13 meV per atom in nine of ten, but about one magnetic run in fifty ended in another state."}, "notes": ["The moments are spins alone, and a site's is that within a sphere whose radius is about 0.4 of its atom's shortest bond.", "A label such as V1 counts that element's sites, in the structure's order.", "The polarisation is averaged over about 0.1 eV.", "Moments that are too large can reverse the polarisation's sign, as they do in iron.", "r²SCAN puts the magnetic metals Cr, Fe and Co too low in energy beside many of their compounds, so one that has been made can seem unstable, most of all where that element is among its competing phases.", "In our tests r²SCAN made most magnetic metals' net moments too large, a few by over half. A weak moment can be several times too large, and even a large one may not be real.", "r²SCAN's large moments on V made several metals' volumes over 5% too large in our tests."], "caution": "Some of these results are doubtful; see the notes after them.", "structure": {"cell": {"a": 4.141, "c": 7.808}, "sites": [["V", "2c", 0, 0, 0.3336], ["V", "2d", "1/3", "2/3", 0.1112], ["Mn", "2d", "1/3", "2/3", 0.7779], ["Fe", "1a", 0, 0, 0], ["Fe", "2d", "1/3", "2/3", 0.4417]], "relaxed_in": "r²SCAN", "starting_structure": "a calculated one from the Alexandria database"}, "values": {"magnetic_order": "ferrimagnetic", "kind_of_order_is_decided_in_this_method": true, "net_moment_μB_per_formula_unit": 4.99, "magnetisation_T": 0.5, "site_moments_μB": {"V1": -1.72, "V2": -1.69, "Mn": 2.79, "Fe1": 2.66, "Fe2": 2.65}, "spin_polarisation_at_fermi_level_percent": 34, "list_of_orders": [{"order": "the ground state's order (spins opposed in all of the Fe2–V1 pairs at 2.54 Å, all of the Mn–V2 pairs at 2.54 Å, all of the Fe1–V2 pairs at 2.54 Å and none of the Fe2–Fe2 pairs at 2.56 Å)", "energy_meV_per_magnetic_atom": 0}, {"order": "spins opposed in half of the Fe2–V1 pairs at 2.54 Å, all of the Mn–V2 pairs at 2.54 Å, all of the Fe1–V2 pairs at 2.54 Å and all of the Fe2–Fe2 pairs at 2.56 Å", "energy_meV_per_magnetic_atom": 169}, {"order": "spins opposed in none of the Fe2–V1 pairs at 2.54 Å, all of the Mn–V2 pairs at 2.54 Å, all of the Fe1–V2 pairs at 2.54 Å and none of the Fe2–Fe2 pairs at 2.56 Å (0.7 to 1.4 μB on V and 2.2 μB on Mn)", "energy_meV_per_magnetic_atom": 173}]}, "ground_state": {"method": "r²SCAN", "program": "dft", "energy_above_hull_meV_per_atom": 40}, "notes_on_the_results": {"notes": ["By their coarse meshes of k-points, the list's energies can be several meV off.", "Spins are opposed in all of the Fe2–V1 pairs at 2.54 Å and in all of the Fe1–V2 pairs at 2.54 Å.", "This is the lowest state found from 73 collinear starts. The list's distances and energies, per V or Mn or Fe atom, are from rougher runs with fewer k-points, on the structure relaxed from parallel spins. Some spins of a parallel start turned over by themselves, so there is no relaxed parallel state to compare with. The list leaves out further states, from +198 up."]}}